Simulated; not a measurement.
{"formula": "Ca5Sn2As6", "space_group": "Pbam", "property": "point defect", "of": {"defect": "Sb on Sn's site"}, "method": {"name": "DD-RSH-CAM supercell at one k-point, with the atoms held where r²SCAN+rVV10 left them after a search in PBEsol, and corrected for its size", "program": "VASP 6.6.1, with our DFT code for the band gap and the permittivities, and pydefect 0.10.1 for the correction", "known_error": "Seventeen donors' levels were 0.19 eV from measured ones on average, but the six deeper than 0.1 eV were 0.4 off and the worst 1.7."}, "notes": ["Charges from +1 to −1 were calculated, in a supercell of 78 atoms whose images lie 11.8 Å apart. There, at one mean-value k-point, away from Γ, VASP relaxed eleven defect structures with PBEsol, and then, with r²SCAN+rVV10, the best at each charge that the defect held. A relaxation stops, often at its first step in the second functional, once it is predicted to gain under 4 meV more in the first or 8 meV in the second, and that gain is counted. One that runs out of steps may have up to 50 meV left. The size correction (after Kumagai and Oba) uses a static permittivity of 18 to 21 by axis.", "VASP then ran DD-RSH-CAM on three of the defect's structures and on the perfect cell, with the atoms held. Those are the states that were stable in r²SCAN or might become so, and the hybrid hasn't tested any other charge. The valence-band top is the perfect cell's highest level, moved by r²SCAN's step from its k-point to the true top, and the gap of 0.8 eV is DD-RSH-CAM's by our DFT code. These values leave out spin–orbit coupling, which hardly changes the ground state's gap. DD-RSH-CAM's share of exact exchange falls from 100% at short range to 9% at long range, which is the inverse of the crystal's electronic permittivity, and is half way between at 0.4 Å.", "Only the nearest neighbours are listed, so longer bonds may be left out."], "caution": "The crystal's structure or ground state is in some doubt; see the notes after the results.", "values": {"host_band_gap_eV": 0.84, "stable_charges": [1, 0], "transition_levels": [{"charges": "+1/0", "above_valence_band_eV": 0.66, "below_conduction_band_eV": 0.17}]}, "structure": {"cell": {"a": 11.806, "b": 13.577, "c": 4.124}, "sites": [["Ca", "2a", 0, 0, 0], ["Ca", "4g", 0.1234, 0.2396, 0], ["Ca", "4g", 0.128, 0.5656, 0], ["Sn", "4h", 0.2141, 0.8927, 0.5], ["As", "4g", 0.1259, 0.7982, 0], ["As", "4h", 0.0674, 0.3877, 0.5], ["As", "4h", 0.1693, 0.0808, 0.5]], "relaxed_in": "r²SCAN+rVV10", "starting_structure": "a calculated one from the Materials Project"}, "ground_state": {"method": "r²SCAN+rVV10", "program": "our DFT code", "energy_above_hull_meV_per_atom": 0, "magnetic_order": "none"}, "notes_on_the_results": {"notes": ["As the Fermi level rises through the gap, the defect's charge goes from +1 to 0. (+1/0) lies 0.66 eV above the valence-band top and 0.17 eV below the conduction-band bottom. No negative state was found to be stable in the gap (though the crossing (0/−1) lies only 0.01 eV inside the conduction band).", "Counting from the valence-band top, the study from r²SCAN+rVV10's energies, in HSE06's gap of 0.8 eV, has (+1/0) at 0.50 eV; (0/−1) at 0.73 eV. That puts (+1/0) 0.30 eV and (0/−1) 0.07 eV below HSE06's conduction-band bottom.", "At a charge of +1, it has 4 As at 2.58 to 2.66 Å, where Sn had 4 As at 2.58 to 2.64 Å. At a charge of 0, with one unpaired electron and 69% of the atoms' spin on three As and one Sb, it has 4 As at 2.62 to 2.74 Å, where Sn had 4 As at 2.58 to 2.64 Å.", "The remaining notes are on the crystal's structure and ground state.", "At its size, the gap in r²SCAN+rVV10 is typically 20 to 40% too narrow, by our tests, and can be under half the real one."]}, "run_times": {"this_property": ["Our DFT code, r²SCAN DFPT permittivity and Born charges with their ground state (26 atoms, 72 k-points, further k-points of its own for the field's response): 5.9 min on 16 vCPUs (AMD EPYC).", "Our DFT code, RPA@r²SCAN dielectric matrix at one q-point with its ground state (26 atoms, 2 k-points, 2,757 empty bands, 100 eV screening cutoff): 3.1 min on 16 vCPUs (AMD EPYC).", "Our DFT code, DD-RSH-CAM single point (26 atoms, 24 k-points): 7.7 min on 32 vCPUs (Intel Xeon).", "Our DFT code, DD-RSH-CAM's screened stand-in single point with band energies (26 atoms, 24 k-points, bands at 7 k-points): 5.8 min on 32 vCPUs (AMD EPYC).", "Our DFT code, r²SCAN single point (26 atoms, 20 k-points): 49 s on 4 vCPUs (AMD EPYC).", "Our DFT code, r²SCAN single point (26 atoms, 72 k-points): 22 s on 16 vCPUs (AMD EPYC).", "Our DFT code, r²SCAN single point with band energies, 2 runs (26 atoms, 40 k-points): 20 s (bands at 21 k-points) and 45 s (bands at 75 k-points) on 16 vCPUs (AMD EPYC).", "Our DFT code, HSE06 single point with band energies (26 atoms, 24 k-points, bands at 7 k-points): 7.2 min on 32 vCPUs (AMD EPYC).", "Our DFT code, r²SCAN single point with band energies (26 atoms, 32 k-points, bands at 4 k-points): 47 s on 4 vCPUs (AMD EPYC).", "Our DFT code, r²SCAN DFPT Γ-point phonons, permittivity and Born charges with their ground state (26 atoms, 72 k-points, further k-points of its own for the field's response): 9.7 min on 16 vCPUs (AMD EPYC).", "pydefect, finite-size charge corrections, 12 runs: 2 to 4 s each on 4 vCPUs, summing to 33 s.", "Its runs, timed or not, include those on the perfect crystal, and the semilocal search for the defect's structures."]}}